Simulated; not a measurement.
{"series": "Guests on N's site in Si2CN4 (Aea2)", "what_changes": "the guest", "about": "These values are gathered from the members' own records, and the series may have further members that aren't given here. A pair of members is compared in the methods that have both. The methods disagree on it if two put it in opposite orders, each by more than any stated margin, and it's otherwise too close to tell if one is within that margin. Signs are counted likewise. A percentage is null where the mean size is within the margin. Agreement between methods doesn't show that they're right.", "quantities": [{"quantity": "the donor level, at which it stops being positive, in eV below the conduction-band bottom", "methods_and_checks": ["Each member is one guest atom in a supercell at one k-point, corrected for the cell's size, and usually by a larger cell in r²SCAN, which in narrow gaps has four. With VASP its structures were searched for in PBEsol and relaxed in r²SCAN, with rVV10 where that is named. The hybrids HSE06 and DD-RSH-CAM, in our DFT code, start mainly from those and from each other's, and r²SCAN's levels are set against HSE06's band edges, so the three aren't independent. Spin–orbit coupling is left out. Where an element has several sites, members may be on different ones. A value that isn't settled is left out, and the members' own records have further doubts. On 104 measured levels r²SCAN was 14% of the gap off on average, which passed our mark. It missed on 3d metals on a site and in Ge. On 105 measured levels HSE06 was 13% of the gap off on average, which passed our mark. It missed on 3d metals on a site, on interstitials and in Ge. On 98 measured levels DD-RSH-CAM was 16% of the gap off on average, which passed our mark. It missed on 3d metals on a site, on interstitials, in Ge, on single acceptors, on interstitial hydrogen and on 3d metals. The tests of the method as it's run here weren't blind: the calculation, and our rules for which values count, were refined after results on those cases had been seen, though nothing was fitted to them. In earlier blind tests against measurement, all three passed our mark on hydrogen and missed it on single donors, and r²SCAN passed it on 3d metals and missed it on single acceptors. A level in the gap is never negative, so the tally of signs says nothing here."], "members": [{"member": "H", "note": "It is (+2/0) in each method.", "r²SCAN": 4.66, "HSE06": 4.64, "DD-RSH-CAM": 5.42}, {"member": "B", "note": "It was also given starting structures that our other runs suggested, which other members may have lacked.", "r²SCAN": 2.87, "HSE06": 2.73, "DD-RSH-CAM": 3.63}, {"member": "O", "r²SCAN": 3.08, "HSE06": 2.91, "DD-RSH-CAM": 3.59}, {"member": "F", "note": "It is (+2/0) in DD-RSH-CAM. None is counted, though there may be one, in r²SCAN and HSE06.", "DD-RSH-CAM": 6.89}, {"member": "P", "r²SCAN": 4.58, "HSE06": 4.61, "DD-RSH-CAM": 5.31}, {"member": "S", "r²SCAN": 3.14, "HSE06": 3.13, "DD-RSH-CAM": 3.88}, {"member": "Cl", "note": "It is (+2/0) in each method.", "r²SCAN": 5.31, "HSE06": 5.34, "DD-RSH-CAM": 6.17}, {"member": "Se", "r²SCAN": 3.27, "HSE06": 3.21, "DD-RSH-CAM": 3.95}, {"member": "Br", "note": "It is (+2/0) in each method.", "r²SCAN": 5.21, "HSE06": 5.2, "DD-RSH-CAM": 6.04}], "agreement": {"margin": 0.05, "all methods": {"on_each_member's_sign": {"agree": 8, "disagree": 0}, "on_each_pair's_order": {"agree": 26, "disagree": 0, "too_close_to_tell": 2}}, "r²SCAN against DD-RSH-CAM": {"on_each_member's_sign": {"agree": 8, "disagree": 0}, "on_each_pair's_order": {"agree": 27, "disagree": 0, "too_close_to_tell": 1}, "mean_difference": -0.734, "mean_absolute_difference_as_percent_of_the_mean_size": 15.5, "mean_absolute_difference_in_changes_between_members_as_percent_of_their_mean_size": 9.2}, "HSE06 against DD-RSH-CAM": {"on_each_member's_sign": {"agree": 8, "disagree": 0}, "on_each_pair's_order": {"agree": 26, "disagree": 0, "too_close_to_tell": 2}, "mean_difference": -0.777, "mean_absolute_difference_as_percent_of_the_mean_size": 16.4, "mean_absolute_difference_in_changes_between_members_as_percent_of_their_mean_size": 7.0}}}, {"quantity": "the acceptor level, at which it turns negative, in eV above the valence-band top", "methods_and_checks": ["Each member is one guest atom in a supercell at one k-point, corrected for the cell's size, and usually by a larger cell in r²SCAN, which in narrow gaps has four. With VASP its structures were searched for in PBEsol and relaxed in r²SCAN, with rVV10 where that is named. The hybrids HSE06 and DD-RSH-CAM, in our DFT code, start mainly from those and from each other's, and r²SCAN's levels are set against HSE06's band edges, so the three aren't independent. Spin–orbit coupling is left out. Where an element has several sites, members may be on different ones. A value that isn't settled is left out, and the members' own records have further doubts. On 104 measured levels r²SCAN was 14% of the gap off on average, which passed our mark. It missed on 3d metals on a site and in Ge. On 105 measured levels HSE06 was 13% of the gap off on average, which passed our mark. It missed on 3d metals on a site, on interstitials and in Ge. On 98 measured levels DD-RSH-CAM was 16% of the gap off on average, which passed our mark. It missed on 3d metals on a site, on interstitials, in Ge, on single acceptors, on interstitial hydrogen and on 3d metals. The tests of the method as it's run here weren't blind: the calculation, and our rules for which values count, were refined after results on those cases had been seen, though nothing was fitted to them. In earlier blind tests against measurement, all three passed our mark on hydrogen and missed it on single donors, and r²SCAN passed it on 3d metals and missed it on single acceptors. A level in the gap is never negative, so the tally of signs says nothing here."], "members": [{"member": "H", "note": "It is (0/−2) in each method.", "r²SCAN": 4.67, "HSE06": 4.63, "DD-RSH-CAM": 5.79}, {"member": "B", "note": "It was also given starting structures that our other runs suggested, which other members may have lacked.", "r²SCAN": 3.69, "HSE06": 3.69, "DD-RSH-CAM": 4.78}, {"member": "O", "r²SCAN": 3.4, "HSE06": 3.36, "DD-RSH-CAM": 4.6}, {"member": "F", "note": "None is counted, though there may be one, in each method."}, {"member": "P", "note": "None is counted, though there may be one, in r²SCAN. It isn't settled in HSE06 and DD-RSH-CAM."}, {"member": "S", "r²SCAN": 3.26, "HSE06": 3.2, "DD-RSH-CAM": 4.39}, {"member": "Cl", "note": "None is counted, though there may be one, in each method."}, {"member": "Se", "r²SCAN": 3.63, "HSE06": 3.63, "DD-RSH-CAM": 4.57}, {"member": "Br", "note": "None is counted, though there may be one, in each method."}], "agreement": {"margin": 0.05, "all methods": {"on_each_member's_sign": {"agree": 5, "disagree": 0}, "on_each_pair's_order": {"agree": 9, "disagree": 0, "too_close_to_tell": 1}}, "HSE06 against r²SCAN": {"on_each_member's_sign": {"agree": 5, "disagree": 0}, "on_each_pair's_order": {"agree": 10, "disagree": 0}, "mean_difference": -0.028, "mean_absolute_difference_as_percent_of_the_mean_size": 0.8, "mean_absolute_difference_in_changes_between_members_as_percent_of_their_mean_size": 5.1}, "DD-RSH-CAM against r²SCAN": {"on_each_member's_sign": {"agree": 5, "disagree": 0}, "on_each_pair's_order": {"agree": 9, "disagree": 0, "too_close_to_tell": 1}, "mean_difference": 1.1, "mean_absolute_difference_as_percent_of_the_mean_size": 29.4, "mean_absolute_difference_in_changes_between_members_as_percent_of_their_mean_size": 18.0}}}, {"quantity": "formation energy from the elements at 0 K, with the Fermi level in mid-gap, in eV", "methods_and_checks": ["The guest comes from its element at 0 K, and any atom that it replaces returns to its own, so no compound limits their chemical potentials. The Fermi level is in the middle of HSE06's gap, and each method has its own lowest charge there. The elements have r²SCAN's structures and magnetic orders in each method, but for weak moments and moves worth under 0.05 eV, and any change that r²SCAN found in a larger supercell is added in each. Unless it's noted otherwise, the r²SCAN and rev-vdW-DF2 values are VASP's, shifted by our DFT code's difference from it on single points in r²SCAN. The HSE06 value comes from the same code and supercells as its levels, with no dispersion forces. The rev-vdW-DF2 value comes from single points in VASP on r²SCAN's structures and spins, at each charge within 0.5 eV of the lowest in r²SCAN. HSE06's and rev-vdW-DF2's formation energies haven't been checked against measurements."], "members": [{"member": "H", "r²SCAN": 2.32, "HSE06": 2.21, "rev-vdW-DF2": 2.25}, {"member": "B", "note": "It was also given starting structures that our other runs suggested, which other members may have lacked.", "r²SCAN": 3.85, "HSE06": 3.81, "rev-vdW-DF2": 3.77}, {"member": "O", "r²SCAN": -0.29, "HSE06": -0.26, "rev-vdW-DF2": -0.36}, {"member": "F", "r²SCAN": -1.83, "HSE06": -1.81, "rev-vdW-DF2": -1.71}, {"member": "P", "r²SCAN": 2.63, "HSE06": 2.71, "rev-vdW-DF2": 2.51}, {"member": "S", "r²SCAN": 2.48, "HSE06": 2.51, "rev-vdW-DF2": 2.41}, {"member": "Cl", "r²SCAN": 1.17, "HSE06": 1.29, "rev-vdW-DF2": 1.04}, {"member": "Se", "r²SCAN": 3.07, "HSE06": 3.1, "rev-vdW-DF2": 3.04}, {"member": "Br", "r²SCAN": 2.14, "HSE06": 2.15, "rev-vdW-DF2": 2.05}], "agreement": {"margin": 0.1, "all methods": {"on_each_member's_sign": {"agree": 9, "disagree": 0}, "on_each_pair's_order": {"agree": 34, "disagree": 0, "too_close_to_tell": 2}}, "HSE06 against r²SCAN": {"on_each_member's_sign": {"agree": 9, "disagree": 0}, "on_each_pair's_order": {"agree": 35, "disagree": 0, "too_close_to_tell": 1}, "mean_difference": 0.0189, "mean_absolute_difference_as_percent_of_the_mean_size": 2.4, "mean_absolute_difference_in_changes_between_members_as_percent_of_their_mean_size": 3.7}, "rev-vdW-DF2 against r²SCAN": {"on_each_member's_sign": {"agree": 9, "disagree": 0}, "on_each_pair's_order": {"agree": 35, "disagree": 0, "too_close_to_tell": 1}, "mean_difference": -0.06, "mean_absolute_difference_as_percent_of_the_mean_size": 3.9, "mean_absolute_difference_in_changes_between_members_as_percent_of_their_mean_size": 3.7}}}, {"quantity": "its charge with the Fermi level in mid-gap", "methods_and_checks": ["Each member is one guest atom in a supercell at one k-point, corrected for the cell's size, and usually by a larger cell in r²SCAN, which in narrow gaps has four. With VASP its structures were searched for in PBEsol and relaxed in r²SCAN, with rVV10 where that is named. The hybrids HSE06 and DD-RSH-CAM, in our DFT code, start mainly from those and from each other's, and r²SCAN's levels are set against HSE06's band edges, so the three aren't independent. Spin–orbit coupling is left out. Where an element has several sites, members may be on different ones. A value that isn't settled is left out, and the members' own records have further doubts. On 104 measured levels r²SCAN was 14% of the gap off on average, which passed our mark. It missed on 3d metals on a site and in Ge. On 105 measured levels HSE06 was 13% of the gap off on average, which passed our mark. It missed on 3d metals on a site, on interstitials and in Ge. On 98 measured levels DD-RSH-CAM was 16% of the gap off on average, which passed our mark. It missed on 3d metals on a site, on interstitials, in Ge, on single acceptors, on interstitial hydrogen and on 3d metals. The tests of the method as it's run here weren't blind: the calculation, and our rules for which values count, were refined after results on those cases had been seen, though nothing was fitted to them. In earlier blind tests against measurement, all three passed our mark on hydrogen and missed it on single donors, and r²SCAN passed it on 3d metals and missed it on single acceptors. In the tallies, a charge of 0 or two equal charges count as too close to tell."], "members": [{"member": "H", "r²SCAN": 0.0, "HSE06": 0.0, "DD-RSH-CAM": 0.0}, {"member": "B", "note": "It was also given starting structures that our other runs suggested, which other members may have lacked.", "r²SCAN": 1.0, "HSE06": 1.0, "DD-RSH-CAM": 1.0}, {"member": "O", "r²SCAN": 0.0, "HSE06": 0.0, "DD-RSH-CAM": 1.0}, {"member": "F", "r²SCAN": 0.0, "HSE06": 0.0, "DD-RSH-CAM": 0.0}, {"member": "P", "r²SCAN": 0.0, "HSE06": 0.0, "DD-RSH-CAM": 0.0}, {"member": "S", "r²SCAN": 0.0, "HSE06": 0.0, "DD-RSH-CAM": 0.0}, {"member": "Cl", "r²SCAN": 0.0, "HSE06": 0.0, "DD-RSH-CAM": 0.0}, {"member": "Se", "r²SCAN": 0.0, "HSE06": 0.0, "DD-RSH-CAM": 0.0}, {"member": "Br", "r²SCAN": 0.0, "HSE06": 0.0, "DD-RSH-CAM": 0.0}], "agreement": {"all methods": {"on_each_member's_sign": {"agree": 1, "disagree": 0, "too_close_to_tell": 8}, "on_each_pair's_order": {"agree": 7, "disagree": 0, "too_close_to_tell": 29}}, "HSE06 against r²SCAN": {"on_each_member's_sign": {"agree": 1, "disagree": 0, "too_close_to_tell": 8}, "on_each_pair's_order": {"agree": 8, "disagree": 0, "too_close_to_tell": 28}, "mean_difference": 0.0, "mean_absolute_difference_as_percent_of_the_mean_size": 0.0, "mean_absolute_difference_in_changes_between_members_as_percent_of_their_mean_size": 0.0}, "DD-RSH-CAM against r²SCAN": {"on_each_member's_sign": {"agree": 1, "disagree": 0, "too_close_to_tell": 8}, "on_each_pair's_order": {"agree": 7, "disagree": 0, "too_close_to_tell": 29}, "mean_difference": 0.111, "mean_absolute_difference_as_percent_of_the_mean_size": 100.0, "mean_absolute_difference_in_changes_between_members_as_percent_of_their_mean_size": 100.0}}}, {"quantity": "the distance from the guest to its nearest atom at that charge, in Å", "methods_and_checks": ["It is VASP's, in the first supercell, after a search in PBEsol, and wasn't checked against measurement. Each functional relaxes from the last one's structure, and stops once it's predicted to gain under 8 meV more (16 in r²SCAN, after its first step), so distances may be a few hundredths of an Å off its own minimum, or still the last one's."], "members": [{"member": "H", "r²SCAN": 1.45}, {"member": "B", "note": "It was also given starting structures that our other runs suggested, which other members may have lacked.", "r²SCAN": 1.46}, {"member": "O", "r²SCAN": 1.33}, {"member": "F", "r²SCAN": 1.58}, {"member": "P", "r²SCAN": 1.64}, {"member": "S", "r²SCAN": 1.72}, {"member": "Cl", "r²SCAN": 2.04}, {"member": "Se", "r²SCAN": 1.9}, {"member": "Br", "r²SCAN": 2.21}]}]}